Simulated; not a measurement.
{"formula": "Ca6Ge2N", "space_group": "Fm-3m", "property": "a calculation that gave no result", "of": {"calculation": "magnetocrystalline anisotropy", "settings": {"functional": "r2SCAN", "self-consistent": false}}, "method": {"name": "magnetocrystalline anisotropy, for the crystal as relaxed in r²SCAN", "program": "dft"}, "notes": ["The remaining notes are on the crystal's structure and ground state.", "r²SCAN can choose the wrong magnetic order, or give one to a crystal that really has none."], "caution": "The crystal's structure or ground state is in some doubt; see the notes after the results.", "structure": {"cell": {"a": 9.628}, "sites": [["Ca", "24e", 0.241, 0, 0], ["Ge", "8c", 0.25, 0.25, 0.25], ["N", "4a", 0, 0, 0]], "relaxed_in": "r²SCAN", "starting_structure": "a calculated one from the Alexandria database"}, "ground_state": {"method": "r²SCAN", "program": "dft", "energy_above_hull_meV_per_atom": 30, "magnetic_order": "ferromagnetic", "kind_of_order_is_decided_in_this_method": false}, "notes_on_the_results": {"notes": ["No orbital moments are given, since in r²SCAN the moments shrink to 0.03 μB or less, from 0.03 in the ground state. By its cubic symmetry the crystal has no anisotropy of second order.", "The remaining notes are on the crystal's structure and ground state.", "The crystal lies 30 meV per atom above another structure of this formula, one from Alexandria in space group P2_1/c.", "In r²SCAN, a gap as narrow as this crystal's is often half the real one, or less."]}, "run_times": {"this_calculation": ["r²SCAN single point with force-theorem magnetic anisotropy, stopped by an error (9 atoms, 6×6×6 k-mesh, spin-polarised): 9 s on 16 vCPUs (AMD EPYC).", "r²SCAN single point (9 atoms, 6×6×6 k-mesh, spin-polarised): 10 s on 4 vCPUs (Intel Xeon).", "Together these used 3.1 vCPU-minutes."]}}